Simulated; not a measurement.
{"formula": "C9H6O", "space_group": "P2_12_12_1", "property": "relaxed structure and formation energy", "method": {"name": "r²SCAN+rVV10", "program": "dft", "known_error": "On molecular and organic crystals with hydrogen in our tests, none with a Hubbard U, it put 14 formation energies 0.1 eV per atom below their measured enthalpies, and made volumes 5% too small, on average. Its competing phases and elements may have used any of our builds. Put on one zero, their energies agreed within 0.13 meV per atom in nine of ten, but about one magnetic run in fifty ended in another state."}, "notes": ["A learned potential took the relaxation's first steps, and DFT finished it. No distortion of lower symmetry was looked for, except any that an order of spins or orbitals brings, so the crystal may be unstable against one.", "The hull is built from a list of measured and predicted phases of these elements, in the same method. Most of those were relaxed by a learned potential and then loosely by DFT, which in a few left the potential's cell as it was.", "The formation energy leaves out zero-point energy, which matters with so much hydrogen.", "The cohesive energy is relative to free atoms, and not to free molecules.", "An organic compound can lie far above the hull and still keep, since its bonds change only over high barriers.", "The groups are judged by their atoms' distances, and leave out bonds to metals.", "A label such as C1 counts that element's sites, in the structure's order.", "The formation energy is relative to graphite, H₂ molecules and O₂ molecules.", "Our list of phases has no other structure of this formula, so none was compared.", "In a crystal of molecules, the gap in r²SCAN+rVV10 was typically 35 to 45% narrower than by G₀W₀ in our tests."], "values": {"formation_energy_eV_per_atom": 0.058, "energy_above_hull_meV_per_atom": 339, "cohesive_energy_eV_per_atom": 5.33, "band_gap_eV": 2.54, "gap_is_direct": false, "least_direct_gap_eV": 2.68, "density_g_per_cm3": 1.35, "volume_Å3_per_atom": 9.97, "magnetic_order": "none", "covalent_groups_of_non_metals_per_formula_unit": {"C9H6O": 1}, "dimensions_of_bonding": 0, "is_polar": false, "nearest_neighbours_Å": {"C–H": 1.08, "C–C": 1.21, "C–O": 1.22}, "neighbours": {"C1": "1 H at 1.11 Å, 1 O at 1.22 Å and 1 C at 1.46 Å (O–C–C 125°)", "C2, C4, C5 and C7": "1 H at 1.08 to 1.09 Å and 2 C at 1.38 to 1.41 Å (C–C–C 120°)", "C3 and C6": "3 C at 1.40 to 1.46 Å", "C8": "2 C at 1.21 and 1.42 Å (179° apart)", "C9": "1 H at 1.08 Å and 1 C at 1.21 Å", "H1, H2, H3, H4, H5 and H6": "1 C at 1.08 to 1.11 Å", "O": "1 C at 1.22 Å"}, "lowest_mixture_of_other_formulas": [{"formula": "C", "share_of_atoms": 0.5}, {"formula": "CH4", "space_group": "I-43m", "share_of_atoms": 0.312, "formation_energy_eV_per_atom": -0.258, "structure_is_from": "the Materials Project"}, {"formula": "H2O", "space_group": "R-3", "share_of_atoms": 0.188, "formation_energy_eV_per_atom": -1.067, "structure_is_from": "the Materials Project"}], "energy_above_that_mixture_meV_per_atom": 339}, "structure": {"cell": {"a": 6.815, "b": 8.775, "c": 10.674}, "sites": [["C", "4a", 0.1017, 0.2212, 0.2988], ["C", "4a", 0.109, 0.0963, 0.5047], ["C", "4a", 0.1124, 0.2313, 0.4352], ["C", "4a", 0.1175, 0.1008, 0.6339], ["C", "4a", 0.1245, 0.3718, 0.4965], ["C", "4a", 0.128, 0.2417, 0.696], ["C", "4a", 0.1324, 0.3774, 0.6257], ["C", "4a", 0.133, 0.2478, 0.8288], ["C", "4a", 0.135, 0.2548, 0.9418], ["H", "4a", 0.0798, 0.1041, 0.2619], ["H", "4a", 0.0992, -0.0121, 0.4562], ["H", "4a", 0.1136, -0.0036, 0.6876], ["H", "4a", 0.1287, 0.4758, 0.4417], ["H", "4a", 0.135, 0.2667, 0.0421], ["H", "4a", 0.146, 0.4857, 0.6735], ["O", "4a", 0.1142, 0.3295, 0.2275]], "relaxed_in": "r²SCAN+rVV10", "before_relaxation": {"source": "a measured one from the Crystallography Open Database", "space_group": "P2_12_12_1", "cell": {"a": 7.05, "b": 8.92, "c": 10.799}, "sites": [["C", "4a", 0.1033, 0.2234, 0.2967], ["C", "4a", 0.109, 0.1007, 0.5016], ["C", "4a", 0.1128, 0.233, 0.433], ["C", "4a", 0.1165, 0.1053, 0.63], ["C", "4a", 0.1246, 0.3717, 0.493], ["C", "4a", 0.1274, 0.2446, 0.6909], ["C", "4a", 0.1319, 0.3777, 0.6212], ["C", "4a", 0.1326, 0.2502, 0.8238], ["C", "4a", 0.1348, 0.2571, 0.9344], ["H", "4a", 0.086, 0.122, 0.2579], ["H", "4a", 0.102, 0.005, 0.4622], ["H", "4a", 0.109, 0.0071, 0.6806], ["H", "4a", 0.124, 0.466, 0.4425], ["H", "4a", 0.133, 0.265, 0.0288], ["H", "4a", 0.145, 0.479, 0.6634], ["O", "4a", 0.1134, 0.3295, 0.2266]]}}, "measured": ["Measured at 120 K: a = 7.050 Å, b = 8.920 Å and c = 10.799 Å (Dai et al., CrystEngComm, 2004; COD 7204879). The relaxed volume is 6.0% smaller. In the measured cell, the relaxed fractional coordinates put every atom but H within 0.09 Å of its measured place, and every H within 0.18 Å. A measured place of H is often rough, above all where it was found with X-rays, which hardly see H and put it too near the atom that it is bonded to."], "notes_on_the_results": {"notes": ["Its volume ends 6% smaller than in the measured structure from which it began. The calculation leaves out thermal and zero-point expansion.", "The strongest bonds, judged by their lengths, form separate C₉H₆O groups, and the shortest contact between those is H–O at 2.06 Å. Between atoms other than H it is C–O at 3.12 Å.", "No moments survive from a start with parallel spins.", "The band gap is indirect, from the zone-boundary point k = (0, 0.5, 0.5) to Γ. The least direct gap lies at a point near k = (0, 0, 0.35). Here k is in the reciprocal axes of the conventional cell."]}, "run_times": {"relaxation_and_ground_state": ["The learned potential PET-MAD, first guess at the structure, which DFT may not use (64 atoms): 45 s on 4 vCPUs (AMD EPYC).", "r²SCAN+rVV10 single point (64 atoms, 3×3×3 k-mesh, spin-polarised): 23 s on 16 vCPUs (AMD EPYC).", "r²SCAN+rVV10 relaxation, 3 runs (64 atoms): from 15 s (72 k-points, 2 steps) to 38 s (3×3×3 k-mesh, 11 steps) on 16 vCPUs, summing to 69 s.", "r²SCAN+rVV10 single point with band energies, 3 runs (64 atoms, 16 k-points): from 11 s (bands at 6 k-points) to 28 s (bands at 39 k-points) on 16 vCPUs, summing to 53 s.", "Together these used 42 vCPU-minutes."]}}